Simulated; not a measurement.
{"formula": "Mg2AlVO6", "space_group": "R3", "property": "second-order optical susceptibility", "method": {"name": "r²SCAN perturbation theory to third order, for the electrons at low frequency with the ions held", "program": "The DFT code, with our own scripts for the figures over directions", "known_error": "In our tests on 17 crystals with gaps over 1.5 eV in r²SCAN, a main entry was typically 15% from the one measured with infrared light and at worst 3 times it, in NaNO₂, and small entries were far rougher."}, "notes": ["The response has local fields but no excitons, and keeps r²SCAN's own gap, which is about 2.3 eV on its k-mesh, though a mesh can miss the band edges.", "d is half of χ⁽²⁾, in Voigt's notation with x along a and z along c. Symmetry, and Kleinman's at low frequency, gives the entries that aren't listed, and all change sign in the inverted crystal.", "A powder's d is Kurtz and Perry's root mean square over orientations, which ignores phase matching. The largest d is a size, without its sign.", "The remaining notes are on the crystal's structure and ground state.", "In our tests on thirteen oxides of pentavalent V, the gap in r²SCAN was from 13% narrower than the measured one to 30% wider, and more often wider."], "values": {"powder_d_pm_per_V": 8.96, "largest_d_with_pump_and_harmonic_polarised_alike_pm_per_V": 17.9, "light_polarised_for_that_d": "along c", "d_pm_per_V": {"d33": 17.9, "d22": -5.97, "d31": -5.46, "d11": -1.39}, "refractive_indices_for_light_polarised": {"across c": 2.214, "along c": 2.209}, "miller_ratio_pm_per_V": 0.152}, "structure": {"cell": {"a": 4.979, "c": 13.22}, "sites": [["Mg", "3a", 0, 0, 0], ["Mg", "3a", 0, 0, 0.4904], ["Al", "3a", 0, 0, 0.7127], ["V", "3a", 0, 0, 0.2098], ["O", "9b", 0.0509, 0.7027, 0.7738], ["O", "9b", 0.0534, 0.3372, 0.2735]], "relaxed_in": "r²SCAN", "starting_structure": "a calculated one from the Alexandria database"}, "ground_state": {"method": "r²SCAN", "program": "dft", "energy_above_hull_meV_per_atom": 113, "magnetic_order": "none"}, "notes_on_the_results": {"notes": ["Miller's ratio is the powder's d over the cube of the mean linear susceptibility. The run bounds its own numerical error at 0.01 pm/V in an entry of d."]}, "run_times": {"this_property": ["r²SCAN DFPT Raman tensors and χ⁽²⁾ with their ground state (10 atoms, 5×5×5 k-mesh, further k-points of its own for the field's response): 42 s on 16 vCPUs (Intel Xeon)."]}}